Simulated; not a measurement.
{"formula": "SrCuSbS3", "space_group": "P2_1/m", "property": "orbital make-up of the electronic states", "method": {"name": "r²SCAN, with Löwdin's projections of the states", "program": "our DFT code", "known_error": "In our tests on 61 crystals, our DFT code and VASP agreed within 0.05 eV on a centre and 1 point on a share nine times in ten, but another choice of orbitals often changes a share by 10 to 60% of itself, and typically moves a centre by 0.1 eV, or by 0.3 for an early metal's d and 0.7 for a metal's p."}, "notes": ["Our DFT code projects the states on free atoms' orbitals, made orthogonal by Löwdin's method, and our own script averages over energy, so counts and shares are approximate.", "A shell's centre is the mean energy of the middle 80% of its filled states, over all its element's atoms, and its marks are the means around their 10% and 90% points. Its count includes its share of the bonds, so a formally empty shell has one too.", "Energies are from the valence-band top, and states are counted down to −12 eV, or −17 for Sb 5s, Sb 5p and S 3p. A shell may have gaps between its marks, so its centre is a mean and needn't be a level. Weight in a distant band can pull a mark far out, and the centre too.", "The shares of the highest filled and the lowest empty state are means over any states that are degenerate with them. Those within 0.3 eV can differ, since a flatter band nearby can outweigh that state.", "The rest of the states lies in shells that aren't named, such as most elements' outer s, or in no orbital, as between the atoms. Most metals' empty p shells aren't projected on, so their neighbours' counts and shares take in part of that weight.", "The empty d shell of Sr is projected on for the shares, and not for the counts.", "The d shell of Sr is wide enough to take in part of the neighbours' states, so its weight in the filled states can be too high.", "These states are calculated without spin–orbit coupling, which would split Sb 5p.", "The remaining notes are on the crystal's structure and ground state.", "r²SCAN puts Cu's and Ag's filled d levels too high, so such a compound's gap is typically 0.6 to 1.1 eV too narrow, and can close."], "structure": {"cell": {"a": 8.35, "b": 3.933, "c": 8.609, "beta": 103.45}, "sites": [["Sr", "2e", 0.183, 0.25, 0.2393], ["Cu", "2e", 0.0802, 0.25, 0.5842], ["Sb", "2e", 0.6675, 0.25, 0.1638], ["S", "2e", 0.1089, 0.25, 0.8659], ["S", "2e", 0.5661, 0.25, 0.8347], ["S", "2e", 0.7895, 0.25, 0.4878]], "relaxed_in": "r²SCAN", "starting_structure": "a calculated one from the Alexandria database"}, "values": {"filled_shells": {"Cu 3d": {"electrons_per_atom": 9.8, "centre_eV": -2.0, "lower_mark_eV": -3.9, "upper_mark_eV": -0.8}, "Sb 5s": {"electrons_per_atom": 2.0, "centre_eV": -8.52, "lower_mark_eV": -13.5, "upper_mark_eV": -1.3}, "Sb 5p": {"electrons_per_atom": 2.2, "centre_eV": null, "lower_mark_eV": null, "upper_mark_eV": -3.2}, "S 3p": {"electrons_per_atom": 5.0, "centre_eV": -3.42, "lower_mark_eV": -5.6, "upper_mark_eV": -1.0}}, "shares_within_0.3_eV_of_the_valence_band_top_percent": {"S 3p": 47, "Cu 3d": 46, "Sr 4d": 3, "Sb 5s": 1, "the rest": 3}, "shares_within_0.3_eV_of_the_conduction_band_bottom_percent": {"Sb 5p": 58, "S 3p": 14, "Sr 4d": 4, "Cu 3d": 1, "the rest": 23}, "shares_of_the_highest_filled_state_percent": {"Cu 3d": 49, "S 3p": 48, "Sr 4d": 2, "the rest": 1}, "shares_of_the_lowest_empty_state_percent": {"Sb 5p": 61, "S 3p": 9, "Sr 4d": 3, "Cu 3d": 1, "the rest": 27}}, "ground_state": {"method": "r²SCAN", "program": "our DFT code", "energy_above_hull_meV_per_atom": 85, "magnetic_order": "none"}, "notes_on_the_results": {"notes": ["Part of Sb 5p lies far down, among the s bands, which pull its lower mark down to −13.3 eV, and can pull its centre too, which comes out at −5.65 eV, so neither is given as a value.", "The remaining notes are on the crystal's structure and ground state.", "Another structure of this formula, one built by analogy with a form of BaCuSbS₃, in space group Pbam, lies 82 meV per atom below the crystal."]}, "run_times": {"this_property": ["Our DFT code, r²SCAN single point with density of states, 2 runs (12 atoms, 63 k-points, 686-point k-mesh for the density of states): 25 s each on 16 vCPUs (AMD EPYC).", "Of these, the runs added for the analysis of the shells (methods run: r²SCAN) used 6.7 vCPU-minutes.", "Of these, the runs added for the analysis of the band edges (methods run: r²SCAN) used 6.7 vCPU-minutes.", "A calculation may also rest on runs that weren't added for it."]}}